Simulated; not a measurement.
{"formula": "Ti3Ir2Zn3", "space_group": "P-62m", "property": "Mössbauer parameters", "of": {"nucleus": "193Ir"}, "method": {"name": "r²SCAN", "program": "dft", "known_error": "These runs use's own PAW data, which differ from the ground state's."}, "notes": ["Spin–orbit coupling is left out, which can move the gradients at and beside Ir. In our tests it moved some heavy elements' by next to nothing, and Bi's in Bi₂Se₃ by over half."], "structure": {"cell": {"a": 6.997, "c": 2.95}, "sites": [["Ti", "3f", 0.4135, 0, 0], ["Ir", "2d", "1/3", "2/3", 0.5], ["Zn", "3g", 0.7769, 0, 0.5]], "relaxed_in": "r²SCAN", "starting_structure": "a calculated one from the Alexandria database"}, "values": {"sites": {"Ir": {"isomer_shift_mm_per_s": 2.15, "quadrupole_splitting_mm_per_s": 0.32, "Vzz_1e21_V_per_m2": 2.1, "asymmetry": 0, "Vzz_axis": "along c"}}}, "ground_state": {"method": "r²SCAN", "program": "dft", "energy_above_hull_meV_per_atom": 51, "magnetic_order": "none"}, "notes_on_the_results": {"notes": ["The parameters are for atoms at rest. Velocities are for the γ ray of 73 keV. The splitting has the sign of eQVzz, for the ground level's tabulated quadrupole moment Q of +751 mb (Stone, IAEA, INDC(NDS)-0833, 2021).", "At Ir, a coarser mesh of k-points changes the quadrupole splitting by 0.02 mm/s.", "By Löwdin's projections in the DFT code, Ir's d orbitals hold 8.07 electrons, and dxy + dx²−y² − (dxz + dyz)/2 − dz² is +0.11, with z along the axis of Vzz. These counts move charge from anions to cations, so they compare only between sites with like neighbours, and to about 0.03 electron. A positive imbalance makes Vzz more positive, but uneven p orbitals, which aren't counted, often outweigh it.", "The isomer shift is against Ir metal, from the density at the nucleus by a straight line that is fitted to the measured shifts of 7 sites. So few sites make the known error itself unsure, and five of them are complex ions, which we calculated in salts of our own choice."]}, "run_times": {"this_property": ["r²SCAN single point with electric field gradients (8 atoms, 4,032 k-points): 49 s on 4 vCPUs (Intel Xeon).", "r²SCAN single point with electric field gradients on a coarser k-mesh as a check (8 atoms, 1,782 k-points): 33 s on 4 vCPUs (Intel Xeon).", "r²SCAN single point (8 atoms, 833 k-points): 26 s on 4 vCPUs (AMD EPYC).", "Together these used 7.2 vCPU-minutes."]}}